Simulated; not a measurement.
{"formula": "CaC2", "space_group": "Immm", "property": "phonon spectrum", "method": {"name": "harmonic phonons by finite displacements in r²SCAN", "program": "Our DFT code for the forces and phonopy 4.13 for the interpolation, with our own scripts for the force constants and sums", "known_error": "In our tests of r²SCAN, 11 of 136 crystals with a measured structure had an imaginary mode, and in 7 crystals whose lowest mode was at 20i to 73i cm⁻¹, VASP's lay within 9 cm⁻¹ of it."}, "notes": ["The force constants are from frozen waves at 18 distinct wavevectors, on a superlattice that is at least 15 Å across.", "The LO–TO splitting is from Born charges and ε∞ found by perturbation theory in our DFT code with r²SCAN.", "The zone's boundary is listed only where a wave doubles the cell.", "The dispersion's lines are in the reciprocal axes of the conventional cell, and run from Γ up to the wave that doubles the primitive cell. A point with * is interpolated, which is least sure for the lowest branches, and can make a real mode imaginary. At ζ = 0 the longitudinal modes have their shift for that direction.", "A negative frequency is an imaginary one.", "Wavevectors q are in the reciprocal axes of the conventional cell.", "The remaining notes are on the crystal's structure and ground state.", "The gap in r²SCAN is typically 20 to 30% too narrow, by our tests."], "caution": "Some of these results are doubtful; see the notes after them.", "values": {"has_imaginary_modes": true, "most_imaginary_frequency_cm-1": -39, "most_imaginary_at": "q = (1/2, 0, 1/2)", "highest_frequency_cm-1": 1935, "optical_frequencies_at_gamma_cm-1": [215, 257, 260, 275, 326, 1930], "frequencies_at_zone_boundary_cm-1": {"q = (1/2, 0, 1/2)": [-39, 180, 225, 234, 246, 279, 288, 346, 1932], "q = (0, 1/2, 1/2)": [63, 159, 216, 225, 239, 258, 331, 348, 1931], "q = (1/2, 1/2, 0)": [123, 129, 221, 270, 279, 289, 294, 297, 1931], "q = (0, 0, 1)": [124, 129, 179, 194, 237, 265, 272, 327, 1935]}, "dispersion_cm-1": {"(ζ, 0, 0)": {"ζ = 0": [0, 0, 0, 215, 257, 275, 326, 410, 1930], "ζ = 1/4*": [-3, 78, 146, 212, 253, 278, 310, 392, 1931], "ζ = 5/12*": [-18, 121, 218, 222, 241, 288, 290, 356, 1932], "ζ = 1/2": [21, 140, 226, 236, 240, 276, 298, 334, 1932], "ζ = 3/4*": [93, 182, 202, 202, 246, 255, 290, 320, 1934], "ζ = 1": [124, 129, 179, 194, 237, 265, 272, 327, 1935]}, "(0, ζ, 0)": {"ζ = 0": [0, 0, 0, 215, 260, 275, 326, 391, 1930], "ζ = 1/4*": [15, 37, 131, 221, 252, 279, 328, 373, 1930], "ζ = 1/2": [46, 102, 214, 224, 244, 271, 321, 328, 1931], "ζ = 3/4*": [104, 163, 186, 196, 253, 262, 282, 328, 1933], "ζ = 1": [124, 129, 179, 194, 237, 265, 272, 327, 1935]}, "(0, 0, ζ)": {"ζ = 0": [0, 0, 0, 215, 257, 260, 326, 433, 1930], "ζ = 1/4*": [47, 59, 117, 207, 260, 261, 315, 415, 1931], "ζ = 1/2": [81, 95, 198, 198, 259, 266, 289, 362, 1932], "ζ = 3/4*": [111, 118, 185, 211, 247, 269, 272, 326, 1934], "ζ = 1": [124, 129, 179, 194, 237, 265, 272, 327, 1935]}}, "density_of_states": {"bin_width_cm-1": 100, "percent_of_modes": [7, 22, 43, 16, 0, 0, 0, 0, 0, 0, 0, 0, 0, 0, 0, 0, 0, 0, 0, 11], "percent_imaginary": 0.3}, "mean_frequency_cm-1": null, "zero_point_energy_meV_per_atom": null, "vibrational_entropy_J_per_K_mol_atoms": null, "isochoric_heat_capacity_J_per_K_mol_atoms": null}, "measured": ["Measured on CaC2 (I4/mmm): highest zone-centre phonon 1858 cm⁻¹ (Raman).", "Measured on CaC2 (I4/mmm): highest zone-centre phonon 1864 cm⁻¹ (powder, Raman at room temperature).", "Measured on CaC2 (I4/mmm): highest zone-centre phonon 1860 cm⁻¹ (powder)."], "structure": {"cell": {"a": 3.779, "b": 4.87, "c": 5.33}, "sites": [["Ca", "2a", 0, 0, 0], ["C", "4h", 0, 0.1282, 0.5]], "relaxed_in": "r²SCAN", "starting_structure": "a calculated one from the Materials Project"}, "ground_state": {"method": "r²SCAN", "program": "our DFT code", "energy_above_hull_meV_per_atom": 97, "magnetic_order": "none"}, "notes_on_the_results": {"notes": ["There are imaginary modes at 1 of the 18 wavevectors that were calculated. The lowest calculated mode is 39i cm⁻¹ at q = (1/2, 0, 1/2). It has 56% of its kinetic energy on C and 44% on Ca. C moves furthest. So the crystal would distort at 0 K, unless zero-point motion prevents it. Heat can make such a structure stable, which harmonic phonons can't show.", "The optical frequencies at Γ are without the shift of the longitudinal modes, which takes none above the highest.", "The sums over the modes don't count as values, since they need every mode to be real. With every imaginary mode, which is 0.3% of all, taken as a real one of the same size, the sums over the zone give a mean frequency of 417 cm⁻¹, a zero-point energy of 77.6 meV per atom, and at 298 K an entropy of 23.4 and a heat capacity of 19.9 J/(K·mol of atoms). The lowest gap in the spectrum runs from 433 to 1930 cm⁻¹.", "The remaining notes are on the crystal's structure and ground state.", "Another structure of this formula, one from the Materials Project in space group C2/c, lies 7 meV per atom below the crystal."]}, "run_times": {"this_property": ["Our DFT code, r²SCAN single point, 60 runs: from 4 s (3 atoms, 8×8×8 k-mesh) to 45 s (12 atoms, 128 k-points) on 4 vCPUs, summing to 13 min.", "Our DFT code, r²SCAN DFPT permittivity and Born charges with their ground state (3 atoms, 7×7×7 k-mesh, further k-points of its own for the field's response): 6 s on 4 vCPUs (AMD EPYC).", "phonopy, phonon spectrum and thermal properties from given force constants (3 atoms): 2 s on 4 vCPUs (AMD EPYC).", "phonopy, phonon density of states from given force constants (3 atoms): 2 s on 4 vCPUs (AMD EPYC).", "phonopy, phonon dispersion from given force constants (3 atoms): 1 s on 4 vCPUs (AMD EPYC).", "Together these used 52 vCPU-minutes."]}}